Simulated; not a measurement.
{"formula": "Mo3Al8", "space_group": "C2/m", "property": "surface energy and work function", "of": {"face": "(4 0 1)", "termination": "Mo3Al8, with Mo3Al8 at 2.11 Å beneath it as cut"}, "method": {"name": "r²SCAN on a slab", "program": "dft", "known_error": "In our r²SCAN tests, work functions were 0.2 eV too low on average and up to 0.7 (37 faces of 16 crystals), and five elements' mean surface energies within 21% of measurement; compounds' are untested."}, "notes": ["The surface stress is rough: in our test on one face of a metal, it went from 0.8 to 1.9 N/m with the mesh and the thickness.", "The cut breaks 28.3 Mo–Al (2.69 to 2.98 Å), 27.0 Al–Al (2.71 to 2.94 Å) and 1.3 Mo–Mo (3.34 Å) bonds per nm², for the two new faces together.", "The slab is bare and stoichiometric. A learned potential (PET-OMat) chose its cut and starting positions, from which r²SCAN relaxed it. A reconstruction may have been missed, and no other thickness was tried."], "caution": "The crystal's structure or ground state is in some doubt; see the notes after the results.", "values": {"surface_energy_J_per_m2": 2.23, "work_function_eV": 4.33, "tensile_surface_stress_averaged_over_directions_N_per_m": 1.3, "outer_atoms_move_out_from_slab_middle_A": {"Mo": {"least": -0.21, "greatest": -0.06}, "Al": {"least": -0.14, "greatest": 0.25}}}, "structure": {"cell": {"a": 9.175, "b": 3.632, "c": 10.026, "beta": 100.91}, "sites": [["Mo", "2a", 0, 0, 0], ["Mo", "4i", 0.0947, 0, 0.6595], ["Al", "4i", 0.1865, 0, 0.2777], ["Al", "4i", 0.2724, 0, 0.9098], ["Al", "4i", 0.3681, 0, 0.5417], ["Al", "4i", 0.4603, 0, 0.1795]], "relaxed_in": "r²SCAN", "starting_structure": "a calculated one from the Materials Project", "slab": {"atoms": 55, "thickness_A": 10.6, "surface_cell": {"a": 3.63, "b": 21.48, "gamma": 94.9}}}, "ground_state": {"method": "r²SCAN", "program": "dft", "energy_above_hull_meV_per_atom": 0, "magnetic_order": "none"}, "notes_on_the_results": {"notes": ["The remaining notes are on the crystal's structure and ground state.", "The ground state's bands, in r²SCAN, touch or overlap only slightly, and that functional can close a real gap."]}, "run_times": {"this_property": ["The learned potential PET-OMat, first guess at the structure, which DFT may not use (11 atoms): 13 s on 4 vCPUs (Intel Xeon).", "The learned potential PET-OMat, screening and relaxations of candidate slabs, 3 runs (at most 112 atoms): from 38 s (1 face) to 3.6 min (19 faces) on 16 vCPUs (AMD EPYC), summing to 5.2 min.", "r²SCAN relaxation in a fixed cell, 3 runs (55 atoms, cell with vacuum): from 5.4 min (24 k-points, 5 steps) to 7.1 min (20 k-points, 6 steps) on 16 vCPUs (AMD EPYC), summing to 18 min.", "r²SCAN single point, 6 runs: from 22 s (11 atoms, 1,276 k-points) to 94 s (55 atoms, 45 k-points, cell with vacuum) on 16 vCPUs, summing to 5.7 min.", "Together these used 7.8 vCPU-hours.", "These runs were for 3 cuts of its faces together."]}}